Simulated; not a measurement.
{"material": "amorphous SiO₂/largely crystalline HfO₂ with an oxide layer of 75% Y and 25% Sr", "family": "dipole layers between amorphous silica and largely crystalline hafnia", "design": {"dopant": "Sr", "codopant": "Y", "share": 75}, "added_cations_1e14_per_cm2": {"Sr": 1.81, "Y": 5.44}, "method": "Learned potentials made this structure. NEP89 quenched the two films, and PET-MAD relaxed them, and then, with every mass set to 25 u, melted the middle of the stack at 5000 K, held it at 3200 K for 4.5 ps, cooled it to 1400 K in 9 ps and then to 100 K, and relaxed it. r²SCAN at 500 eV (PAW, Γ point, dipole correction) then relaxed it for up to 12 steps, towards 0.12 eV/Å. Atoms tagged 0 stayed where the potentials put them, and those tagged 2 moved as one body. The undoped stacks' and crystalline oxides' values were calculated beforehand in the DFT code, with the same PAW files. A threshold shift is the vacuum step of a blank, which is the same stack with a layer of HfO₂, less this stack's.", "check_against_measurements": "This method missed its check: for six elements, differences between mean shifts were 0.32 V off, where 0.25 was allowed and predicting no change gives 0.44. That supports a large change's direction, and not its size. The other quantities are unchecked. Measured with Sr alone, in other stacks: the most negative of five caps of unknown dose (Kirsch et al., Applied Physics Letters, 2008), whose shifts were 0.25 to 0.6 V in size (Sivasubramani et al., VLSI Symposium 2007). Measured with Y alone, in other stacks: −0.14 V for 0.1 nm of its oxide, and −0.22 V for 0.7 nm (Zheng et al., IEEE Transactions on Electron Devices, 2022).", "limits": "There is no silicon channel, gate metal or fixed charge, and the layer was put at the interface by hand. The potentials have no explicit long-range electrostatics. PET-MAD's energies favour large dipoles more than r²SCAN's do, so it probably exaggerates differences between layers. The slab's free faces can set its gap. The melt's height is fixed by an assumed volume for each oxide, which the added thickness mostly repeats.", "note": "This is one small glass. Its step scatters from glass to glass by 0.6 to 1.2 V, depending on the layer, so only the mean of many is a prediction. A state's shares are as the DFT code divides it among the atoms, and another division would give other shares.", "zero_of_the_shifts": "The blank only adds HfO₂ to HfO₂, which should shift nothing, yet its vacuum step lies 0.26 ± 0.05 V from that of the stack with no layer, for an unknown cause. So the zero of these shifts is unsure by about that much, and those from the blank were mostly more negative than the measured ones.", "threshold_shift_of_all_cells_V": {"mean": -0.587, "standard_error": 0.08, "cells": 128, "mean_from_the_stack_with_no_layer": -0.322}, "r2SCAN": {"vacuum_step_hafnia_less_silica_eV": -2.027, "slab_gap_eV": 4.094, "highest_filled_state_shares": {"O": 0.94, "Si": 0.04, "Hf": 0.0, "Y": 0.0, "Sr": 0.01}, "lowest_empty_state_shares": {"O": 0.59, "Si": 0.03, "Hf": 0.15, "Y": 0.14, "Sr": 0.1}, "threshold_shift_V": 0.325, "largest_force_left_eV_per_angstrom": 0.112, "dopants": {"Sr": {"effective_coordination_number": 4.32, "oxygen_bond_angstrom": 2.466, "share_of_its_oxygens_on_Si": 0.82, "share_of_its_oxygens_on_Hf": 0.09}, "Y": {"effective_coordination_number": 4.43, "oxygen_bond_angstrom": 2.217, "share_of_its_oxygens_on_Si": 0.48, "share_of_its_oxygens_on_Hf": 0.43}}, "Si_O_Si_bridges": 43, "oxygens_on_one_Si": 10, "O_O_bonds": 0}, "structure_from_the_learned_potentials": {"cell_angstrom": [10.5, 10.5, 29.0], "elements": "O O O O O Si Si Si Si O Si Si O O O O O O O O Si Si O O Si Si O O O O Si O O Si Si O O Si O O Si Si Si Si O Si O O O O O O Si Si O O O Si O O O O O Si O O O O O Si O O Hf O Hf Hf Hf Hf O O O O O O O O O O O Hf O O O O O O O O O O O O O O Hf Hf Hf O O O O O Hf Hf Hf O O O O O Hf Hf Hf Hf Hf Hf O Hf O Hf Hf O O O O O Hf Hf O O Hf O O O O O Y Y O O O Y O Sr O Y Y O O O O Sr Y", "tags": "0110100111100100111001010110001111000011111110111000011100000000001110012211112111212112212221211212122112122121212112121221222211221111212221121111111111111111111", "positions_angstrom": [[1.5, 6.109, 8.498], [0.543, 3.451, 11.204], [0.611, 1.004, 11.909], [9.453, 1.032, 5.171], [10.316, 8.406, 12.543], [4.208, 8.184, 6.176], [9.647, 2.476, 5.966], [8.69, 8.706, 12.852], [0.671, 7.368, 11.648], [4.048, 9.921, 10.915], [8.028, 4.757, 9.38], [3.072, 6.487, 8.365], [7.533, 4.379, 7.867], [0.251, 5.884, 12.112], [8.498, 3.562, 5.552], [2.8, 2.696, 7.49], [2.102, 1.66, 9.731], [1.263, 4.032, 13.794], [5.159, 6.948, 11.94], [9.347, 2.106, 7.529], [7.524, 4.675, 6.281], [0.303, 4.351, 12.588], [7.769, 8.031, 7.61], [4.01, 3.913, 14.089], [6.704, 9.218, 7.64], [0.026, 6.642, 8.807], [7.701, 7.913, 11.749], [3.265, 4.152, 5.406], [8.193, 6.123, 5.896], [9.105, 8.671, 5.37], [3.725, 3.725, 12.521], [5.055, 3.264, 11.688], [9.192, 0.484, 9.641], [5.791, 1.863, 12.065], [9.963, 10.041, 5.682], [0.976, 9.902, 5.163], [5.645, 8.907, 6.455], [2.952, 1.328, 8.355], [6.175, 0.962, 10.764], [2.766, 2.442, 12.151], [6.764, 6.61, 11.467], [3.617, 6.633, 11.385], [1.505, 2.115, 11.164], [7.672, 4.026, 13.183], [0.274, 7.62, 10.099], [2.338, 2.895, 5.934], [5.146, 1.084, 13.321], [3.704, 6.724, 9.815], [6.993, 5.923, 10.034], [3.351, 7.867, 7.529], [0.69, 3.065, 5.801], [9.98, 10.101, 7.305], [4.397, 5.188, 6.044], [5.123, 10.418, 9.881], [5.964, 9.245, 9.112], [7.096, 5.417, 12.568], [5.934, 4.643, 5.841], [2.359, 10.478, 5.778], [3.961, 5.355, 7.612], [3.424, 9.337, 5.356], [2.252, 0.192, 7.41], [2.692, 1.472, 5.183], [4.458, 0.77, 8.618], [8.807, 7.499, 6.503], [10.143, 7.243, 7.366], [4.354, 6.725, 5.429], [2.331, 7.565, 11.929], [9.468, 5.521, 9.229], [8.171, 3.5, 10.34], [9.003, 0.622, 8.086], [7.481, 0.161, 7.656], [3.239, 5.134, 11.868], [3.948, 4.962, 23.408], [5.098, 3.211, 23.833], [8.324, 8.368, 19.783], [5.525, 3.26, 18.262], [0.326, 6.66, 18.624], [0.174, 10.24, 18.14], [10.348, 3.221, 23.837], [1.57, 10.213, 20.174], [1.585, 6.752, 20.192], [1.558, 3.216, 20.167], [2.656, 3.219, 23.784], [9.905, 9.989, 16.324], [5.419, 4.962, 22.019], [6.389, 6.861, 16.499], [4.536, 5.082, 18.092], [5.418, 8.464, 22.017], [10.345, 10.22, 23.832], [5.724, 10.123, 18.332], [7.903, 10.218, 23.782], [7.945, 8.468, 21.825], [5.419, 1.465, 22.014], [6.778, 3.242, 20.165], [2.653, 10.216, 23.78], [9.35, 3.234, 19.984], [9.64, 4.986, 18.091], [2.697, 1.471, 21.825], [4.695, 2.492, 16.594], [2.696, 8.469, 21.82], [0.35, 3.251, 16.398], [5.095, 10.214, 23.829], [5.093, 6.712, 23.832], [9.333, 10.141, 19.669], [5.559, 6.838, 18.336], [1.284, 10.22, 22.306], [2.737, 1.442, 19.771], [7.946, 4.966, 21.827], [10.344, 6.717, 23.833], [4.388, 8.469, 18.072], [7.902, 6.721, 23.783], [1.676, 5.029, 18.24], [6.537, 3.215, 22.307], [8.137, 1.5, 19.689], [1.287, 3.221, 22.309], [6.658, 1.487, 18.226], [4.04, 6.788, 19.894], [7.948, 1.47, 21.826], [6.816, 10.254, 20.168], [7.905, 3.218, 23.784], [3.06, 5.012, 19.676], [3.946, 8.464, 23.405], [9.196, 8.467, 23.41], [8.19, 4.868, 19.683], [6.533, 6.714, 22.308], [9.199, 4.967, 23.411], [2.652, 6.719, 23.776], [3.951, 1.464, 23.408], [7.194, 4.369, 17.887], [0.341, 3.205, 18.478], [6.534, 10.216, 22.307], [0.168, 8.469, 22.02], [4.013, 3.072, 19.602], [1.574, 1.416, 18.121], [6.255, 10.085, 16.323], [6.947, 8.534, 18.362], [9.2, 1.47, 23.412], [2.928, 8.536, 19.616], [0.169, 1.473, 22.021], [2.697, 4.964, 21.823], [1.282, 6.718, 22.304], [1.469, 8.467, 18.21], [4.063, 10.481, 19.466], [0.168, 4.968, 22.018], [1.725, 1.047, 14.752], [7.219, 2.506, 12.683], [7.928, 8.552, 16.297], [8.707, 3.776, 16.274], [8.324, 1.861, 15.398], [9.436, 8.055, 17.997], [6.828, 6.574, 19.997], [8.942, 1.642, 11.268], [8.664, 10.342, 12.918], [5.492, 5.904, 14.611], [7.17, 4.174, 14.712], [10.063, 0.787, 14.644], [6.184, 1.474, 15.278], [9.508, 1.62, 18.144], [9.407, 6.62, 20.085], [8.267, 8.07, 14.262], [9.287, 3.887, 13.102], [2.862, 10.372, 12.839], [2.326, 2.928, 15.409]]}, "structure_after_r2SCAN": {"cell_angstrom": [10.5, 10.5, 29.0], "elements": "O O O O O Si Si Si Si O Si Si O O O O O O O O Si Si O O Si Si O O O O Si O O Si Si O O Si O O Si Si Si Si O Si O O O O O O Si Si O O O Si O O O O O Si O O O O O Si O O Hf O Hf Hf Hf Hf O O O O O O O O O O O Hf O O O O O O O O O O O O O O Hf Hf Hf O O O O O Hf Hf Hf O O O O O Hf Hf Hf Hf Hf Hf O Hf O Hf Hf O O O O O Hf Hf O O Hf O O O O O Y Y O O O Y O Sr O Y Y O O O O Sr Y", "tags": "0110100111100100111001010110001111000011111110111000011100000000001110012211112111212112212221211212122112122121212112121221222211221111212221121111111111111111111", "positions_angstrom": [[1.5, 6.109, 8.498], [0.583, 3.406, 11.155], [0.577, 0.979, 11.95], [9.453, 1.032, 5.171], [10.345, 8.36, 12.543], [4.208, 8.184, 6.176], [9.647, 2.476, 5.966], [8.695, 8.611, 12.778], [0.684, 7.31, 11.64], [4.07, 9.871, 10.882], [8.038, 4.727, 9.373], [3.072, 6.487, 8.365], [7.533, 4.379, 7.867], [0.243, 5.831, 12.098], [8.498, 3.562, 5.552], [2.8, 2.696, 7.49], [2.087, 1.588, 9.732], [1.289, 3.965, 13.742], [5.17, 6.88, 11.929], [9.347, 2.106, 7.529], [7.524, 4.675, 6.281], [0.327, 4.287, 12.538], [7.769, 8.031, 7.61], [4.049, 3.819, 14.014], [6.704, 9.218, 7.64], [0.022, 6.631, 8.802], [7.728, 7.831, 11.663], [3.265, 4.152, 5.406], [8.193, 6.123, 5.896], [9.105, 8.671, 5.37], [3.733, 3.646, 12.453], [5.045, 3.176, 11.605], [9.222, 0.466, 9.634], [5.788, 1.79, 12.005], [9.963, 10.041, 5.682], [0.976, 9.902, 5.163], [5.645, 8.907, 6.455], [2.952, 1.328, 8.355], [6.206, 0.907, 10.71], [2.77, 2.357, 12.14], [6.763, 6.544, 11.428], [3.627, 6.573, 11.374], [1.499, 2.044, 11.162], [7.698, 3.95, 13.111], [0.274, 7.597, 10.106], [2.338, 2.895, 5.934], [5.155, 0.98, 13.246], [3.711, 6.711, 9.812], [6.968, 5.866, 9.994], [3.351, 7.867, 7.529], [0.69, 3.065, 5.801], [9.98, 10.101, 7.305], [4.397, 5.188, 6.044], [5.13, 10.387, 9.846], [5.964, 9.209, 9.099], [7.1, 5.339, 12.518], [5.934, 4.643, 5.841], [2.359, 10.478, 5.778], [3.961, 5.355, 7.612], [3.424, 9.337, 5.356], [2.252, 0.192, 7.41], [2.692, 1.472, 5.183], [4.458, 0.77, 8.618], [8.807, 7.499, 6.503], [10.143, 7.243, 7.366], [4.354, 6.725, 5.429], [2.342, 7.489, 11.944], [9.474, 5.501, 9.233], [8.175, 3.478, 10.348], [9.003, 0.622, 8.086], [7.481, 0.161, 7.656], [3.25, 5.06, 11.814], [4.112, 4.724, 23.275], [5.262, 2.973, 23.7], [8.471, 8.126, 19.65], [5.67, 3.035, 18.133], [0.465, 6.426, 18.49], [0.309, 10.024, 17.993], [10.512, 2.982, 23.704], [1.711, 9.98, 20.045], [1.735, 6.515, 20.049], [1.7, 2.988, 20.032], [2.82, 2.98, 23.651], [10.024, 9.781, 16.193], [5.582, 4.724, 21.886], [6.508, 6.654, 16.409], [4.68, 4.857, 17.989], [5.581, 8.226, 21.884], [10.508, 9.981, 23.699], [5.851, 9.908, 18.213], [8.066, 9.98, 23.65], [8.108, 8.23, 21.692], [5.583, 1.227, 21.881], [6.927, 3.011, 20.037], [2.817, 9.977, 23.647], [9.496, 3.007, 19.857], [9.781, 4.763, 17.971], [2.861, 1.232, 21.692], [4.857, 2.282, 16.465], [2.859, 8.231, 21.687], [0.452, 3.04, 16.284], [5.259, 9.976, 23.697], [5.257, 6.474, 23.699], [9.468, 9.898, 19.518], [5.697, 6.621, 18.235], [1.447, 9.982, 22.174], [2.868, 1.214, 19.639], [8.11, 4.728, 21.694], [10.508, 6.478, 23.7], [4.511, 8.247, 17.952], [8.065, 6.483, 23.65], [1.827, 4.792, 18.091], [6.701, 2.976, 22.174], [8.274, 1.266, 19.559], [1.45, 2.983, 22.176], [6.796, 1.259, 18.109], [4.182, 6.565, 19.775], [8.112, 1.232, 21.693], [6.957, 10.034, 20.042], [8.069, 2.98, 23.651], [3.203, 4.778, 19.537], [4.11, 8.225, 23.272], [9.36, 8.229, 23.278], [8.339, 4.637, 19.557], [6.696, 6.476, 22.175], [9.363, 4.728, 23.278], [2.816, 6.481, 23.643], [4.115, 1.226, 23.275], [7.337, 4.149, 17.768], [0.465, 2.97, 18.35], [6.698, 9.977, 22.174], [0.331, 8.231, 21.888], [4.151, 2.826, 19.456], [1.705, 1.183, 17.984], [6.376, 9.884, 16.212], [7.064, 8.32, 18.259], [9.364, 1.231, 23.279], [3.058, 8.309, 19.479], [0.333, 1.235, 21.888], [2.861, 4.726, 21.69], [1.446, 6.48, 22.171], [1.598, 8.239, 18.073], [4.187, 10.258, 19.329], [0.331, 4.73, 21.886], [1.803, 0.89, 14.659], [7.199, 2.434, 12.65], [8.035, 8.334, 16.202], [8.831, 3.615, 16.129], [8.442, 1.704, 15.256], [9.557, 7.801, 17.858], [6.985, 6.343, 19.877], [8.923, 1.588, 11.261], [8.622, 10.238, 12.858], [5.515, 5.749, 14.548], [7.238, 4.074, 14.651], [10.164, 0.607, 14.505], [6.314, 1.267, 15.143], [9.636, 1.388, 18.021], [9.569, 6.39, 19.966], [8.29, 7.91, 14.158], [9.31, 3.796, 13.029], [2.911, 10.234, 12.802], [2.4, 2.773, 15.289]]}, "run_times": ["melt and quench of 2 cells with the learned potential PET-MAD, 64 runs (163 atoms): 2,223 to 6,086 s each on 4 vCPUs (AMD EPYC, Intel Xeon).", "r²SCAN relaxation, 128 runs (163 atoms): 107 to 1,267 s each on 16 vCPUs (AMD EPYC, Intel Xeon).", "HSE06 single point, 4 runs (163 atoms): 440 to 743 s each on 16 vCPUs (AMD EPYC)."]}